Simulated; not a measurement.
{"formula": "Ba4Sn3O10", "space_group": "I4/mmm", "property": "electronic permittivity and Born charges", "method": {"name": "HSE06 perturbation theory, with the ions held, on the structure from r²SCAN", "program": "dft", "known_error": "In our tests of HSE06 on 19 crystals without moments, the electronic permittivity was typically 2% from the measured one, and at worst 35% too low."}, "notes": ["The indices and the reflectance, at normal incidence, hold well below the gap and above the vibrations, and the polarisability is by Clausius and Mossotti's relation. A single permittivity is a mean over directions, and the single index and the reflectance follow from the mean electronic permittivity. The principal indices are listed lowest first, and the birefringence is their spread.", "Tensors have x along a and y in the plane of a and b, and a Born tensor is that of the atom at its site's listed position, with a row for each direction of the field. An element's sites are numbered in the structure's order.", "The structure's stability wasn't tested in HSE06.", "The values leave out spin–orbit coupling.", "The remaining notes are on the crystal's structure and ground state.", "The gap of an oxide of Zn, Cd, In or tetravalent Sn in r²SCAN is often half the real one."], "caution": "Some of these results are doubtful; see the notes after them.", "structure": {"cell": {"a": 4.143, "c": 29.83}, "sites": [["Ba", "4e", 0, 0, 0.2969], ["Ba", "4e", 0, 0, 0.4313], ["Sn", "2a", 0, 0, 0], ["Sn", "4e", 0, 0, 0.1388], ["O", "4c", 0, 0.5, 0], ["O", "4e", 0, 0, 0.0692], ["O", "4e", 0, 0, 0.2078], ["O", "8g", 0, 0.5, 0.1379]], "relaxed_in": "r²SCAN", "starting_structure": "a calculated one from the Alexandria database"}, "values": {"electronic_permittivity": 3.99, "refractive_index": 2.0, "principal_refractive_indices": [1.994, 1.994, 2.001], "birefringence": 0.007, "reflectance_below_the_gap": 0.111, "electronic_polarisability_Å3_per_formula_unit": 30.5, "electronic_permittivity_tensor": [[3.98, 0, 0], [0, 3.98, 0], [0, 0, 4.0]], "born_charges_e": [{"site": "Ba1", "mean": 2.71, "tensor": [[2.59, 0, 0], [0, 2.59, 0], [0, 0, 2.97]]}, {"site": "Ba2", "mean": 2.73, "tensor": [[2.76, 0, 0], [0, 2.76, 0], [0, 0, 2.67]]}, {"site": "Sn1", "mean": 4.44, "tensor": [[4.5, 0, 0], [0, 4.5, 0], [0, 0, 4.33]]}, {"site": "Sn2", "mean": 4.34, "tensor": [[4.47, 0, 0], [0, 4.47, 0], [0, 0, 4.07]]}, {"site": "O1", "mean": -2.4, "tensor": [[-1.96, 0, 0], [0, -3.37, 0], [0, 0, -1.88]]}, {"site": "O2", "mean": -2.38, "tensor": [[-1.94, 0, 0], [0, -1.94, 0], [0, 0, -3.27]]}, {"site": "O3", "mean": -2.39, "tensor": [[-2.12, 0, 0], [0, -2.12, 0], [0, 0, -2.93]]}, {"site": "O4", "mean": -2.42, "tensor": [[-2.01, 0, 0], [0, -3.33, 0], [0, 0, -1.9]]}]}, "ground_state": {"method": "r²SCAN", "program": "dft", "energy_above_hull_meV_per_atom": 0, "magnetic_order": "none"}, "notes_on_the_results": {"notes": ["The field's k-mesh was a little too coarse. So HSE06's response is corrected by two thirds of the change that r²SCAN shows from that mesh to a converged one, since HSE06's electronic permittivity changed by about that share in our tests. Uncorrected, the mean electronic permittivity is 3.96."]}, "run_times": {"this_property": ["HSE06 single point (17 atoms, 25 k-points): 20 s on 16 vCPUs (AMD EPYC).", "HSE06 DFPT permittivity and Born charges with their ground state (17 atoms, 25 k-points): 6.9 min on 16 vCPUs (AMD EPYC).", "r²SCAN DFPT permittivity and Born charges with their ground state, 2 runs (17 atoms): 36 s (25 k-points) and 3.2 min (81 k-points, 200-point k-mesh for the field's response in a reduced basis) on 16 vCPUs (AMD EPYC).", "Together these used 2.9 vCPU-hours."]}}